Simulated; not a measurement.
{"formula": "Na3Sn2ClF6", "space_group": "R-3c", "property": "elastic stiffness", "method": {"name": "r²SCAN, from the stresses under strains of about 1% with the atoms relaxed, at 0 K", "program": "dft", "known_error": "In our tests of r²SCAN on semiconductors and insulators without moments, the bulk modulus was typically 6% from the measured one (167 crystals), and the shear modulus 4%, mostly too high (57)."}, "notes": ["The constants are the independent ones, in Voigt's notation, with x along a and y in the plane of a and b.", "The first three moduli are a polycrystal's, as Hill's means of Reuss's and Voigt's bounds, and they give the sound speeds and the Debye temperature. The hydrostatic bulk modulus is a single crystal's, in the limit of zero pressure. The minimum conductivity is Cahill's estimate of what vibrations alone would carry in the same solid fully disordered, at high temperature, and isn't the crystal's.", "An elastically stable crystal can still have unstable vibrations.", "The values leave out spin–orbit coupling.", "The remaining notes are on the crystal's structure and ground state.", "The gap of a halide in r²SCAN is typically 25 to 35% too narrow, by our tests."], "structure": {"cell": {"a": 5.722, "c": 42.993}, "sites": [["Na", "6b", 0, 0, 0], ["Na", "12c", 0, 0, 0.1844], ["Sn", "12c", 0, 0, 0.1081], ["Cl", "6a", 0, 0, 0.25], ["F", "36f", 0.0434, 0.418, 0.3069]], "relaxed_in": "r²SCAN", "starting_structure": "a calculated one from the Materials Cloud three-dimensional crystals database, as copied in the data set Massive Atomic Diversity"}, "values": {"bulk_modulus_GPa": 23.1, "shear_modulus_GPa": 11.6, "young_modulus_GPa": 29.7, "poisson_ratio": 0.29, "elastically_stable": true, "elastic_constants_GPa": {"C11": 43.1, "C12": 22.3, "C13": 11.3, "C33": 35.8, "C44": 11.2, "C14": -0.4}, "density_g_per_cm3": 3.73, "hydrostatic_bulk_modulus_GPa": 22.7, "bulk_modulus_bounds_GPa": [22.7, 23.5], "shear_modulus_bounds_GPa": [11.4, 11.7], "universal_anisotropy_index": 0.17, "bulk_over_shear_modulus": 2.0, "young_moduli_along_x_y_z_GPa": [30.6, 30.6, 31.9], "linear_compressibilities_along_x_y_z_per_TPa": [11.7, 11.7, 20.5], "longitudinal_sound_speed_km_per_s": 3.22, "transverse_sound_speed_km_per_s": 1.76, "mean_sound_speed_km_per_s": 1.96, "debye_temperature_K": 228, "minimum_lattice_thermal_conductivity_W_per_m_K": 0.57}, "ground_state": {"method": "r²SCAN", "program": "dft", "energy_above_hull_meV_per_atom": 0, "magnetic_order": "none"}, "run_times": {"this_property": ["r²SCAN relaxation in a fixed cell for the elastic constants, 5 runs (24 atoms, 50 k-points): from 7 s (2 steps) to 19 s (4 steps) on 16 vCPUs (AMD EPYC), summing to 76 s."]}}